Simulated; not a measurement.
{"formula": "Ca2Pd2Au", "space_group": "Immm", "property": "Mössbauer parameters", "of": {"nucleus": "197Au"}, "method": {"name": "r²SCAN", "program": "dft", "known_error": "Those of linear gold(I) were 11 to 38% too small, and those of square-planar gold(III) up to 1.9 mm/s off, most of all where the measured one is near zero."}, "notes": ["Spin–orbit coupling is left out, which can move the gradients at and beside Au. In our tests it moved some heavy elements' by next to nothing, and Bi's in Bi₂Se₃ by over half.", "The line was fitted to shifts from −1.47 to +2.45 mm/s, so one outside that range may be further off."], "structure": {"cell": {"a": 4.546, "b": 5.673, "c": 8.355}, "sites": [["Ca", "4i", 0, 0, 0.2984], ["Pd", "4g", 0, 0.2659, 0], ["Au", "2b", 0, 0.5, 0.5]], "relaxed_in": "r²SCAN", "starting_structure": "a guess, made by putting other elements into another crystal's structure, and relaxing or resizing it with learned potentials"}, "values": {"sites": {"Au": {"isomer_shift_mm_per_s": null, "quadrupole_splitting_mm_per_s": 3.14, "Vzz_1e21_V_per_m2": 26.9, "asymmetry": 0.79, "Vzz_axis": "along c"}}}, "ground_state": {"method": "r²SCAN", "program": "dft", "energy_above_hull_meV_per_atom": 7, "magnetic_order": "none"}, "notes_on_the_results": {"notes": ["The parameters are for atoms at rest. Velocities are for the γ ray of 77.3 keV. The splitting has the sign of eQVzz, for the ground level's tabulated quadrupole moment Q of +547 mb (Stone, IAEA, INDC(NDS)-0833, 2021).", "At Au the isomer shift comes out as +4.57 mm/s.", "By Löwdin's projections in the DFT code, Au's d orbitals hold 9.71 electrons, and dxy + dx²−y² − (dxz + dyz)/2 − dz² is −0.03, with z along the axis of Vzz. These counts move charge from anions to cations, so they compare only between sites with like neighbours, and to about 0.03 electron. A positive imbalance makes Vzz more positive, but uneven p orbitals, which aren't counted, often outweigh it.", "The isomer shift is against a source in Pt, from the density at the nucleus by a straight line that is fitted to the measured shifts of 12 sites. It misses those by nearly a fifth of their range, so the shift isn't given as a value."]}, "run_times": {"this_property": ["r²SCAN single point with electric field gradients (5 atoms, 3,888 k-points): 6.8 min on 4 vCPUs (Intel Xeon).", "r²SCAN single point with electric field gradients on a coarser k-mesh as a check (5 atoms, 1,728 k-points): 51 s on 4 vCPUs (Intel Xeon).", "r²SCAN single point (5 atoms, 864 k-points): 18 s on 4 vCPUs (AMD EPYC).", "Together these used 32 vCPU-minutes."]}}